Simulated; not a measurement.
{"material": "amorphous SiO₂/largely crystalline HfO₂ with an oxide layer of 50% La and 50% Sm", "family": "dipole layers between amorphous silica and largely crystalline hafnia", "design": {"dopant": "La", "codopant": "Sm", "share": 50}, "added_cations_1e14_per_cm2": {"La": 3.63, "Sm": 3.63}, "method": "Learned potentials made this structure. NEP89 quenched the two films, and PET-MAD relaxed them, and then, with every mass set to 25 u, melted the middle of the stack at 5000 K, held it at 3200 K for 4.5 ps, cooled it to 1400 K in 9 ps and then to 100 K, and relaxed it. r²SCAN in our DFT code at 500 eV (PAW, Γ point, dipole correction) then relaxed it for up to 12 steps, towards 0.12 eV/Å. Atoms tagged 0 stayed where the potentials put them, and those tagged 2 moved as one body. The undoped stacks' and crystalline oxides' values were calculated beforehand in our DFT code, with the same PAW files. A threshold shift is the vacuum step of a blank, which is the same stack with a layer of HfO₂, less this stack's. The learned potential is poor for open 4f shells, so it melted Y in place of Sm, and only the DFT relaxation tells the two apart. There Sm is trivalent, with its 4f electrons held in the core, so their levels are left out of the gap.", "check_against_measurements": "This method missed its check: for six elements, differences between mean shifts were 0.32 V off, where 0.25 was allowed and predicting no change gives 0.44. That supports a large change's direction, and not its size. The other quantities are unchecked. No measured shift was compared for Sm.", "limits": "There is no silicon channel, gate metal or fixed charge, and the layer was put at the interface by hand. The potentials have no explicit long-range electrostatics. PET-MAD's energies favour large dipoles more than r²SCAN's do, so it probably exaggerates differences between layers. The slab's free faces can set its gap. The melt's height is fixed by an assumed volume for each oxide, which the added thickness mostly repeats.", "note": "This is one small glass. Its step scatters from glass to glass by 0.6 to 1.2 V, depending on the layer, so only the mean of many is a prediction. A state's shares are as our DFT code divides it among the atoms, and another division would give other shares.", "caution": "Some of these results are doubtful; see the notes after them.", "zero_of_the_shifts": "The blank only adds HfO₂ to HfO₂, which should shift nothing, yet its vacuum step lies 0.26 ± 0.05 V from that of the stack with no layer, for an unknown cause. So the zero of these shifts is unsure by about that much, and those from the blank were mostly more negative than the measured ones.", "threshold_shift_of_all_cells_V": {"mean": -0.546, "standard_error": 0.072, "cells": 128, "mean_from_the_stack_with_no_layer": -0.282}, "r2SCAN": {"vacuum_step_hafnia_less_silica_eV": -0.107, "slab_gap_eV": 4.008, "highest_filled_state_shares": {"O": 0.95, "Si": 0.0, "Hf": 0.04, "Sm": 0.0, "La": 0.0}, "lowest_empty_state_shares": {"O": 0.52, "Si": 0.05, "Hf": 0.19, "Sm": 0.07, "La": 0.17}, "threshold_shift_V": -1.477, "largest_force_left_eV_per_angstrom": 0.181, "dopants": {"La": {"effective_coordination_number": 5.35, "oxygen_bond_angstrom": 2.431, "share_of_its_oxygens_on_Si": 0.45, "share_of_its_oxygens_on_Hf": 0.68}, "Sm": {"effective_coordination_number": 5.31, "oxygen_bond_angstrom": 2.326, "share_of_its_oxygens_on_Si": 0.55, "share_of_its_oxygens_on_Hf": 0.55}}, "Si_O_Si_bridges": 40, "oxygens_on_one_Si": 16, "O_O_bonds": 0}, "structure_from_the_learned_potentials": {"cell_angstrom": [10.5, 10.5, 29.0], "elements": "O O Si O O O O Si O O O Si O O O Si O Si Si O O O O O O O Si O Si Si O O O Si O O Si O Si O Si O O O O Si O O Si O Si O O O O Si O O Si O O Si Si O O Si Si O Si Si O O O Hf O Hf O Hf Hf Hf Hf Hf O O O O O Hf O O O O O O O Hf O Hf O Hf O Hf O O Hf O Hf O Hf O O O Hf O O O O Hf O O O O O Hf O Hf Hf O O O Hf O Hf O O O O Hf O Hf O O O O Sm O La Sm Sm O O O O O La O La Sm O O La O O O", "tags": "01110110011110011111010011011001010100000110011000001100011110110000110111122212122222121112121122212221112212111122212212121121121111112222212111111111111111111111", "positions_angstrom": [[8.967, 6.445, 8.053], [1.276, 8.184, 13.802], [2.042, 3.304, 14.367], [5.072, 6.682, 9.658], [9.405, 0.626, 7.939], [3.025, 9.585, 12.267], [9.251, 4.88, 10.22], [9.169, 3.607, 6.184], [5.308, 5.463, 5.225], [6.334, 9.874, 17.763], [6.239, 7.186, 14.599], [5.399, 8.092, 13.573], [2.713, 7.171, 11.155], [7.286, 8.563, 7.816], [1.901, 3.538, 7.466], [2.713, 8.96, 13.777], [1.775, 3.727, 10.413], [2.022, 4.313, 8.917], [8.997, 0.034, 9.348], [2.74, 9.535, 9.6], [4.008, 9.13, 7.305], [3.627, 4.738, 9.067], [6.119, 5.39, 7.658], [0.86, 5.498, 8.726], [5.474, 9.183, 10.082], [9.837, 0.773, 10.458], [3.455, 10.267, 8.301], [7.691, 2.85, 10.823], [2.352, 8.726, 10.962], [6.698, 5.622, 6.106], [3.082, 10.198, 5.143], [9.279, 8.022, 12.938], [2.336, 0.606, 7.477], [0.1, 8.871, 12.783], [7.866, 4.524, 5.759], [2.067, 4.899, 14.078], [9.377, 0.523, 6.312], [7.292, 7.122, 5.75], [1.704, 3.716, 5.863], [3.676, 7.601, 5.01], [1.979, 0.696, 5.882], [0.76, 8.902, 11.291], [5.731, 7.588, 12.067], [3.804, 6.419, 7.19], [4.608, 0.813, 8.824], [6.216, 4.429, 13.192], [7.371, 0.331, 9.477], [8.884, 2.026, 5.859], [8.414, 7.812, 8.727], [9.402, 3.874, 7.769], [4.685, 5.792, 8.381], [0.396, 0.261, 5.734], [0.539, 2.878, 14.847], [2.507, 2.486, 13.012], [2.661, 4.949, 5.3], [9.754, 5.168, 8.674], [0.123, 4.007, 5.501], [9.275, 3.681, 12.719], [6.89, 1.853, 11.813], [4.728, 4.94, 13.063], [7.54, 7.425, 10.071], [7.172, 8.71, 6.182], [8.412, 4.203, 11.418], [5.589, 1.133, 11.158], [8.358, 9.813, 5.813], [4.127, 9.036, 5.689], [3.829, 6.07, 5.607], [2.122, 2.226, 5.306], [6.004, 7.706, 10.483], [5.796, 0.227, 9.81], [5.762, 9.239, 5.516], [9.424, 8.948, 9.214], [2.465, 4.593, 17.574], [8.943, 3.556, 14.961], [8.552, 9.316, 15.332], [3.918, 9.485, 22.455], [0.417, 5.604, 23.935], [2.165, 1.648, 23.559], [6.272, 1.622, 17.399], [7.414, 4.241, 22.465], [7.733, 8.428, 18.314], [2.166, 6.9, 23.563], [9.156, 5.651, 21.984], [7.418, 8.049, 23.99], [9.154, 0.4, 21.972], [0.416, 8.046, 23.986], [5.242, 3.392, 17.363], [0.416, 4.238, 22.461], [4.386, 1.026, 17.964], [1.67, 6.772, 18.919], [7.642, 7.039, 16.866], [5.669, 8.37, 22.175], [8.86, 1.507, 15.006], [2.165, 5.65, 21.98], [1.546, 1.489, 17.453], [0.736, 8.488, 18.658], [7.414, 2.796, 23.988], [7.416, 9.487, 22.456], [9.162, 3.124, 22.172], [9.068, 5.869, 19.903], [9.165, 8.37, 22.172], [0.415, 9.486, 22.457], [7.41, 0.354, 23.93], [0.298, 4.566, 20.404], [7.5, 0.164, 14.421], [10.242, 1.908, 19.45], [9.162, 1.65, 23.558], [5.664, 3.124, 22.174], [1.578, 1.055, 19.435], [5.667, 5.653, 21.982], [2.331, 9.801, 18.537], [0.086, 10.401, 13.373], [8.914, 3.259, 18.663], [0.362, 9.913, 20.258], [3.917, 0.351, 23.928], [2.168, 3.121, 22.169], [0.416, 2.794, 23.981], [8.927, 0.299, 19.86], [5.663, 0.401, 21.97], [3.916, 8.045, 23.986], [7.553, 9.44, 20.255], [2.166, 8.371, 22.171], [6.039, 1.19, 15.43], [5.668, 6.9, 23.568], [7.157, 6.781, 19.497], [3.254, 2.723, 17.472], [5.664, 1.647, 23.558], [9.507, 7.667, 19.228], [3.962, 5.032, 20.272], [0.408, 0.353, 23.928], [4.369, 9.44, 18.387], [7.06, 4.556, 14.595], [2.129, 4.923, 19.618], [8.057, 3.181, 16.828], [6.117, 2.758, 12.969], [0.651, 8.263, 16.688], [7.413, 5.604, 23.946], [9.165, 6.901, 23.568], [3.913, 2.793, 23.988], [3.916, 4.237, 22.462], [2.163, 0.398, 21.976], [7.873, 4.206, 20.062], [3.916, 5.603, 23.937], [4.28, 9.031, 20.251], [8.421, 7.188, 14.737], [9.333, 9.89, 18.078], [1.094, 6.013, 16.281], [2.899, 5.18, 11.942], [5.13, 6.908, 20.223], [2.602, 2.762, 19.47], [7.616, 1.613, 18.95], [4.782, 7.483, 17.977], [5.692, 9.701, 13.723], [3.842, 7.822, 14.041], [0.291, 1.841, 12.038], [9.682, 5.406, 15.241], [0.202, 0.09, 15.831], [4.232, 1.169, 13.95], [7.839, 0.794, 12.534], [7.186, 5.08, 12.029], [5.833, 5.769, 16.64], [2.796, 10.22, 14.786], [9.714, 5.023, 18.159], [3.199, 2.706, 15.391]]}, "structure_after_r2SCAN": {"cell_angstrom": [10.5, 10.5, 29.0], "elements": "O O Si O O O O Si O O O Si O O O Si O Si Si O O O O O O O Si O Si Si O O O Si O O Si O Si O Si O O O O Si O O Si O Si O O O O Si O O Si O O Si Si O O Si Si O Si Si O O O Hf O Hf O Hf Hf Hf Hf Hf O O O O O Hf O O O O O O O Hf O Hf O Hf O Hf O O Hf O Hf O Hf O O O Hf O O O O Hf O O O O O Hf O Hf Hf O O O Hf O Hf O O O O Hf O Hf O O O O Sm O La Sm Sm O O O O O La O La Sm O O La O O O", "tags": "01110110011110011111010011011001010100000110011000001100011110110000110111122212122222121112121122212221112212111122212212121121121111112222212111111111111111111111", "positions_angstrom": [[8.967, 6.445, 8.053], [1.287, 8.348, 13.687], [2.301, 3.368, 14.214], [5.078, 6.67, 9.663], [9.405, 0.626, 7.939], [3.111, 9.602, 12.17], [9.315, 4.911, 10.205], [9.169, 3.607, 6.184], [5.308, 5.463, 5.225], [6.908, 10.177, 17.482], [6.347, 7.157, 14.557], [5.485, 8.083, 13.58], [2.702, 7.204, 11.062], [7.286, 8.563, 7.816], [1.901, 3.538, 7.466], [2.782, 9.032, 13.697], [1.754, 3.638, 10.324], [2.013, 4.317, 8.893], [9.008, 0.044, 9.36], [2.732, 9.547, 9.554], [4.008, 9.13, 7.305], [3.62, 4.747, 9.07], [6.119, 5.39, 7.658], [0.86, 5.498, 8.726], [5.471, 9.193, 10.079], [9.834, 0.803, 10.46], [3.455, 10.267, 8.301], [7.708, 2.896, 10.714], [2.366, 8.753, 10.917], [6.698, 5.622, 6.106], [3.082, 10.198, 5.143], [9.172, 8.594, 12.885], [2.336, 0.606, 7.477], [0.15, 9.156, 12.705], [7.866, 4.524, 5.759], [2.248, 4.972, 14.014], [9.377, 0.523, 6.312], [7.292, 7.122, 5.75], [1.704, 3.716, 5.863], [3.676, 7.601, 5.01], [1.979, 0.696, 5.882], [0.786, 9.014, 11.218], [5.737, 7.58, 12.051], [3.804, 6.419, 7.19], [4.608, 0.813, 8.824], [6.405, 4.514, 13.186], [7.376, 0.33, 9.473], [8.884, 2.026, 5.859], [8.414, 7.812, 8.727], [9.402, 3.874, 7.769], [4.685, 5.792, 8.381], [0.396, 0.261, 5.734], [0.805, 2.827, 14.616], [2.781, 2.682, 12.796], [2.661, 4.949, 5.3], [9.754, 5.168, 8.674], [0.123, 4.007, 5.501], [9.397, 3.631, 12.583], [6.987, 1.902, 11.769], [4.939, 5.08, 13.144], [7.538, 7.429, 10.063], [7.172, 8.71, 6.182], [8.478, 4.191, 11.357], [5.645, 1.149, 11.181], [8.358, 9.813, 5.813], [4.127, 9.036, 5.689], [3.829, 6.07, 5.607], [2.122, 2.226, 5.306], [6.006, 7.717, 10.479], [5.804, 0.237, 9.819], [5.762, 9.239, 5.516], [9.421, 8.952, 9.208], [3.045, 4.889, 17.328], [9.246, 3.585, 14.804], [8.781, 9.237, 15.528], [4.521, 9.842, 22.191], [1.019, 5.961, 23.671], [2.768, 2.006, 23.294], [6.842, 1.877, 17.131], [8.016, 4.598, 22.201], [8.38, 8.721, 17.756], [2.769, 7.258, 23.299], [9.759, 6.008, 21.719], [8.021, 8.406, 23.726], [9.757, 0.758, 21.708], [1.019, 8.404, 23.722], [5.728, 3.611, 17.052], [1.018, 4.595, 22.196], [4.943, 1.333, 17.726], [2.271, 7.046, 18.765], [8.114, 7.036, 16.638], [6.272, 8.728, 21.91], [9.049, 1.496, 15.073], [2.768, 6.007, 21.716], [2.015, 1.78, 17.276], [1.399, 8.751, 18.449], [8.016, 3.153, 23.723], [8.018, 9.844, 22.191], [9.765, 3.482, 21.907], [9.617, 6.228, 19.626], [9.768, 8.728, 21.907], [1.017, 9.843, 22.192], [8.013, 0.711, 23.665], [0.87, 4.894, 20.143], [7.822, 0.078, 14.393], [10.782, 2.207, 19.298], [9.764, 2.007, 23.293], [6.267, 3.481, 21.91], [2.11, 1.35, 19.263], [6.27, 6.01, 21.717], [2.893, 10.135, 18.299], [0.3, 10.67, 13.264], [9.427, 3.522, 18.54], [0.93, 10.168, 20.021], [4.52, 0.708, 23.664], [2.77, 3.478, 21.904], [1.019, 3.151, 23.716], [9.468, 0.538, 19.598], [6.266, 0.758, 21.706], [4.519, 8.403, 23.721], [8.139, 9.686, 19.963], [2.769, 8.728, 21.907], [6.384, 1.278, 15.213], [6.27, 7.257, 23.304], [7.754, 7.104, 19.137], [3.751, 2.972, 17.24], [6.266, 2.004, 23.294], [10.089, 7.934, 18.756], [4.579, 5.315, 20.008], [1.01, 0.711, 23.664], [4.919, 9.8, 18.14], [7.374, 4.606, 14.495], [2.734, 5.189, 19.401], [8.506, 3.43, 16.712], [6.233, 2.884, 12.86], [1.278, 8.483, 16.5], [8.015, 5.961, 23.681], [9.767, 7.258, 23.303], [4.515, 3.15, 23.723], [4.519, 4.595, 22.198], [2.766, 0.756, 21.711], [8.416, 4.562, 19.866], [4.518, 5.96, 23.673], [4.849, 9.482, 20.012], [8.615, 7.091, 14.467], [9.963, 10.245, 17.796], [1.363, 6.178, 16.193], [3.134, 5.204, 11.886], [5.741, 7.318, 19.977], [3.161, 3.043, 19.233], [8.149, 1.88, 18.75], [5.238, 7.846, 17.729], [5.909, 9.65, 13.734], [3.898, 7.887, 13.997], [0.586, 1.991, 11.798], [10.04, 5.395, 14.966], [0.645, 0.341, 15.752], [4.55, 1.196, 13.763], [7.907, 0.87, 12.531], [7.342, 5.159, 11.984], [6.169, 5.921, 16.673], [2.948, 10.323, 14.644], [10.256, 5.257, 17.906], [3.492, 2.802, 15.189]]}, "notes_on_the_results": {"known_limit": "Where our DFT code holds a lanthanide's 4f shell in the core, it uses pslibrary's PAW files with an added f projector. That projector was set by agreement with VASP, so a repeat in VASP isn't wholly independent. "}, "run_times": ["melt and quench of 2 cells with the learned potential PET-MAD, 64 runs (164 atoms): 2,513 to 6,662 s each on 4 vCPUs (AMD EPYC, Intel Xeon).", "r²SCAN relaxation in our DFT code, 128 runs (164 atoms): 166 to 1,082 s each on 16 vCPUs (AMD EPYC, Intel Xeon).", "HSE06 single point in our DFT code, 4 runs (164 atoms): 564 to 1,004 s each on 16 vCPUs (AMD EPYC, Intel Xeon)."]}